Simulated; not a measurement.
{"film": "amorphous In–Ga–Zn oxide (In:Ga:Zn = 1:2:1)", "defect": "an oxygen vacancy", "method": "Plane-wave PAW DFT in VASP 6.6.1, with the potentials In_d, Ga_d_GW, Zn, O and H, at 450 eV, in a periodic amorphous cell of about 72 metal atoms, made self-consistent at the one k-point (¼, ¼, ¼). Each run begins with a rough one in PBEsol, which in a charged cell gives a BRMIX warning, as it starts from neutral atoms. Every run is a single point at a structure that r²SCAN relaxed in our DFT code, in a cell that a learned potential had quenched. A defect's structure is a minimum from a search about one site. It needn't be the lowest there, nor its charge the stable one. The cell has one defect for about 100 O, and a uniform background cancels any charge. Its O are matched to the perfect film's by the least movement, which also names any vacant site, and a distance from the defect is from the nearest of that site and its H. r²SCAN and LAK are meta-GGAs, and HSE06 is a screened hybrid. A shift is a core electron's binding energy, as XPS sees it, less its element's mean in the perfect cell. An initial-state shift has no hole, and is that of the depth of r²SCAN's 1s level, for the metals too. A shift with the hole comes from the cost in total energy of taking an electron from one atom's O 1s, In 3d, Ga 2p or Zn 2p shell and out of the cell, while the valence electrons relax, without spin, and the atoms and the other core electrons are held. That cost less the 1s level's depth is set against its mean over eight O, or two atoms of that metal, drawn at random from the perfect cell, and the difference is added to the initial-state shift. A defect's cell is aligned with the perfect one on the levels of the half of the atoms that lie furthest from the defect. The atoms described are any hydroxyl's O, the nearest metal to any H on metal and, where electrons are trapped, the nearby metal or pair of metals whose spheres gain most s electrons in r²SCAN. Beside an H, those must also match the metals that hold the electrons in our DFT code. If that leaves no O or no metal, the most changed one is added, which is that within 4 Å whose 1s level the defect moves most, up or down. In, Ga and Zn count as bonded to O within 2.65, 2.35 and 2.5 Å, and to H within 2.45, 2.2 and 2.25, and H to O within 1.3.", "film's_making": "The film is modelled by 8 cubic, periodic and stoichiometric cells of 171 atoms, with no surface and no hydrogen of their own. A learned potential cooled each from a melt, at 10 K/ps from 1,900 to 700 K, at no pressure. r²SCAN relaxed the cells to zero pressure, though a cube keeps a shear stress of about 1 GPa, and aged them: it put a vacancy (neutral, and +2) or a proton at each O, or a hydride beside each metal atom, relaxed, undid that and relaxed again, and kept any form that was over 0.04 eV lower with no O–O or metal–metal bond. A wider search can still find lower ones. A sputtered or ALD film isn't made so, and its structure may differ.", "known_errors": "An initial-state shift can have the wrong sign beside a defect: in our first 450 or so defects, r²SCAN's hole added 0.4 to 1.0 eV at a hydroxyl, and took 0.3 to 1.0 eV from a metal with trapped electrons, 0.2 ± 0.1 from a hydride's metal and 0.1 ± 0.2 from an O beside a vacancy. Beside a charged defect that was alone, with no free carriers, the shifts would be roughly 0.2 eV higher for each positive charge and lower for each negative one, which can be 100% of them, and that isn't added. The few drawn atoms leave the zero of the shifts with a hole unsure by about 0.04 eV, or 8% of a shift of 0.5 eV. In five defects' cells, a cutoff of 600 eV or four k-points moved r²SCAN's shifts by at most 0.01 eV, or 2% of their mean size. Between gases, such shifts were within about 5% of those of PySCF with all electrons, though each metal had only two or three gases. No larger cell was tried, and no second code has repeated a film.", "lab_check": "Against hydroxyls' measured O 1s shifts in eight crystalline hydroxides and oxyhydroxides, r²SCAN's were 14% (0.16 eV) off on average, mostly too small, which passes our bar of 25%. LAK's and HSE06's were 12% off. In amorphous InGaZnO₄, ZnGa₂O₄ and ZnAl₂O₄, seven separations of O 1s from a metal's line, less the same in that metal's own oxide, were 92% (0.23 eV) off in r²SCAN, which misses that bar, though the sources themselves scatter by 0.1 to 0.3 eV. The shifts of metal–metal bonds in GaSe and InSe had the right sign and were 33% too small, but are too few for a test. No shift at a vacancy or a hydride was checked.", "series": "XPS shifts: oxygen vacancies in amorphous In–Ga–Zn oxide (In:Ga:Zn = 1:2:1)", "cell": {"name": "cell 5, site 163", "atoms_with_no_defect": "In18 Ga36 Zn18 O99", "side_Å": 13.03, "film's_density_g/cm³": 5.66}, "charge": "0", "metals_about_the_vacant_site_in_the_perfect_film": "InGaZn", "atoms_within_4_Å_of_the_defect_or_described_below,_by_their_numbers_in_this_cell,_xyz_in_Å": "the vacant site: 0.00 0.00 0.00; Ga 42: -1.42 -0.56 0.35; Zn 59: -0.14 1.81 0.15; O 156: 1.73 1.55 -0.67; In 12: 1.82 -0.33 -1.61; O 113: -2.09 -0.47 -1.57; O 114: -1.47 -2.43 0.63; Zn 61: 2.22 -2.06 1.11; O 111: 0.47 -1.03 -3.03; O 122: -2.75 -0.15 1.74; Ga 25: -1.09 -0.01 -3.08; O 140: -0.57 2.70 1.83; O 100: 3.13 -0.24 1.14; O 145: 2.45 -2.18 -0.91; Ga 26: 3.31 1.46 0.47; O 86: -0.81 3.44 -1.02; O 141: -0.51 1.77 -3.21; Zn 57: -0.72 -3.05 2.30; Zn 62: 0.59 -0.52 3.89; O 155: 1.33 1.22 3.55", "about_this_form": ["The perfect film here is a lower form of the cell, to which the search for this defect led, though the drawn atoms are the first form's."], "atoms": [{"line": "O 1s of atom 156", "is": "the most changed O within 4 Å", "neighbours_(and_how_many_O_each_metal_has)": "Ga at 1.95 Å (4 O), Zn at 2.07 Å (3 O), Zn at 2.09 Å (5 O), In at 2.11 Å (4 O)", "from_the_defect_Å": 2.42, "in_the_perfect_film": "Ga at 1.90 Å (4 O), Zn at 1.99 Å (4 O), Zn at 2.00 Å (5 O), In at 2.19 Å (5 O)", "moved_from_there_Å": 0.27, "initial-state_shift_in_r²SCAN_eV": 0.61, "of_which_the_change_from_the_perfect_film_eV": 0.51, "shift_with_the_hole_eV": {"r²SCAN": 0.15, "LAK": 0.11, "HSE06": 0.14}}, {"line": "Ga 2p of atom 42", "is": "a metal with a share of the trapped electrons", "neighbours": "O at 1.88, 1.97 and 2.03 Å; nearest metal Zn at 2.71 Å", "from_the_defect_Å": 1.57, "in_the_perfect_film": "O at 1.82, 1.84, 1.90 and 1.93 Å; nearest metal Zn at 3.22 Å", "moved_from_there_Å": 0.37, "s_electrons_gained_in_r²SCAN": 0.13, "initial-state_shift_in_r²SCAN_eV": 0.21, "of_which_the_change_from_the_perfect_film_eV": 0.07, "shift_with_the_hole_eV": {"r²SCAN": -0.39, "LAK": -0.39, "HSE06": -0.45}}], "other_atoms_within_4_Å": {"columns": "the atom (and its neighbours), its distance from the defect in Å, its initial-state shift in r²SCAN, and the change in that from the perfect film, in eV", "rows": ["Zn 59 (3 O, was 4 O) 1.83 0.66 0.57", "In 12 (4 O, was 5 O) 2.45 0.72 0.50", "O 113 (Ga3) 2.66 0.42 -0.23", "O 114 (Ga2Zn) 2.90 -0.27 -0.15", "Zn 61 (5 O) 3.23 0.45 0.09", "O 111 (InGa2) 3.24 0.77 0.31", "O 122 (InGa2) 3.25 -0.08 -0.29", "Ga 25 (4 O) 3.26 0.37 -0.03", "O 140 (InGaZn) 3.31 -0.12 -0.07", "O 100 (Ga2Zn) 3.34 -0.39 0.09", "O 145 (InZn3) 3.41 0.89 0.28", "Ga 26 (4 O) 3.65 -0.03 0.20", "O 86 (Ga2Zn) 3.68 0.09 -0.01", "O 141 (Ga3) 3.70 0.41 -0.02", "Zn 57 (4 O) 3.89 0.01 -0.05", "Zn 62 (5 O, was 4 O) 3.97 -0.20 0.01", "O 155 (GaZn2) 3.99 -0.57 0.00"]}, "initial-state_shifts_in_r²SCAN_of_the_cell's_98_O": {"mean_change_from_the_perfect_film_of_the_11_within_4_Å_eV": 0.04, "greatest_eV": {"here": 0.92, "at_the_same_sites_in_the_perfect_film": 0.9}, "number_over_+0.8_eV": {"here": 3, "at_the_same_sites_in_the_perfect_film": 2}}, "mean_seconds_for_one_hole_on_16_vCPUs,_with_the_last_two_starting_from_r²SCAN's_orbitals": {"the start in PBEsol": 326, "r²SCAN": 503, "LAK": 617, "HSE06": 3603}, "run_times": ["r²SCAN ground state, with core levels and field gradients, in VASP, 2 runs (170 to 171 atoms): 624 to 688 s each on 16 vCPUs (AMD EPYC, Intel Xeon).", "single points with a core hole in r²SCAN, then LAK, then HSE06, in VASP, 2 runs (170 atoms): 4,778 to 5,325 s each on 16 vCPUs (AMD EPYC, Intel Xeon).", "LAK ground state, with core levels and field gradients, in VASP (170 atoms): 1,172 s on 16 vCPUs (AMD EPYC).", "HSE06 ground state, with core levels and field gradients, in VASP (170 atoms): 3,314 s on 16 vCPUs (AMD EPYC)."]}